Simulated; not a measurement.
{"formula": "Zr2ZnAs", "space_group": "P2_1/m", "property": "electric field gradients and quadrupole couplings", "method": {"name": "r²SCAN", "program": "dft", "known_error": "In our tests on 74 crystals, 83 quadrupole couplings of various elements lay typically 10% from the measured ones, and within 25% four times in five, though small ones can be far off."}, "notes": ["The gradients are for atoms at rest. Vzz is the tensor's principal value of largest size. A coupling is the size of eQVzz/h, for the isotope's tabulated quadrupole moment Q (Stone, IAEA, INDC(NDS)-0833, 2021). A site's number counts its element's sites in the structure's order."], "caution": "Some of these results are doubtful; see the notes after them.", "values": {"sites": {"Zr1": {"Vzz_1e21_V_per_m2": -2.11, "asymmetry": 0.87, "isotope": "91Zr", "quadrupole_coupling_size_MHz": 8.97, "highest_NQR_line_MHz": 2.42}, "Zr2": {"Vzz_1e21_V_per_m2": 2.68, "asymmetry": 0.81, "isotope": "91Zr", "quadrupole_coupling_size_MHz": 11.4, "highest_NQR_line_MHz": 3.11}, "Zn": {"Vzz_1e21_V_per_m2": -4.77, "asymmetry": 0.57, "isotope": "67Zn", "quadrupole_coupling_size_MHz": 14.1, "highest_NQR_line_MHz": 4.0}, "As": {"Vzz_1e21_V_per_m2": 4.17, "asymmetry": 0.85, "Vzz_axis": "towards a neighbouring Zr", "isotope": "75As", "quadrupole_coupling_size_MHz": 31.4, "highest_NQR_line_MHz": 17.5}}}, "structure": {"cell": {"a": 5.405, "b": 3.806, "c": 7.711, "beta": 110.53}, "sites": [["Zr", "2e", 0.2093, 0.25, 0.4321], ["Zr", "2e", 0.2172, 0.25, 0.9246], ["Zn", "2e", 0.6788, 0.25, 0.7939], ["As", "2e", 0.6572, 0.25, 0.2917]], "relaxed_in": "r²SCAN", "starting_structure": "a calculated one from the Alexandria database"}, "ground_state": {"method": "r²SCAN", "program": "dft", "energy_above_hull_meV_per_atom": 39, "magnetic_order": "none"}, "notes_on_the_results": {"notes": ["By Löwdin's projections, As's p orbital along the axis of Vzz holds 1.32 electrons, and the two across it 1.34 each on average. These counts move charge from anions to cations, so they compare only between sites with like neighbours, and to about 0.03 electron. In our tests an imbalance of under 0.2 electron followed the gradient poorly.", "At Zr1, Zr2 and Zn, a coarser mesh of k-points may change the gradient by up to a quarter, or by 0.04 × 10²¹ V/m² where it is small.", "Where the asymmetry is near 1, Vzz's sign and axis say little."]}, "run_times": {"this_property": ["r²SCAN single point with electric field gradients, 2 runs (8 atoms): 17 s (1,296 k-points) and 38 s (2,736 k-points) on 16 vCPUs (AMD EPYC).", "r²SCAN single point (8 atoms, 630 k-points): 14 s on 16 vCPUs (AMD EPYC).", "Together these used 18 vCPU-minutes."]}}